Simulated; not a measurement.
{"formula": "Ag2Zr(SeO3)2F2", "space_group": "Cmce", "property": "band gap", "method": {"name": "HSE06, without phonons or spin–orbit coupling, but for the values that name the coupling", "program": "dft", "known_error": "In our tests on nine compounds of Cu with an early transition metal, HSE06 was usually too wide, by 0.3 eV on average, and in two such oxides of Ag it was within 0.25."}, "structure": {"cell": {"a": 7.404, "b": 31.432, "c": 6.29}, "sites": [["Ag", "8d", 0.2204, 0, 0], ["Ag", "8e", 0.25, 0.2328, 0.25], ["Zr", "8e", 0.25, 0.1193, 0.25], ["Se", "8f", 0, 0.0756, 0.6623], ["Se", "8f", 0, 0.182, 0.8721], ["O", "8f", 0, 0.0243, 0.7364], ["O", "8f", 0, 0.2353, 0.9161], ["O", "16g", 0.183, 0.0741, 0.491], ["O", "16g", 0.1823, 0.1685, 0.0259], ["F", "8f", 0, 0.0933, 0.1215], ["F", "8f", 0, 0.1453, 0.3869]], "relaxed_in": "r²SCAN", "starting_structure": "a measured one from the Crystallography Open Database"}, "values": {"band_gap_eV": 3.75, "gap_type": "direct", "valence_top_at": "Γ", "conduction_bottom_at": "Γ", "least_direct_gap_eV": 3.75, "band_gap_with_spin_orbit_eV": 3.71}, "measured": ["Measured: band gap 3.12 eV (powder, 295 K, diffuse reflectance)."], "ground_state": {"method": "r²SCAN", "program": "dft", "energy_above_hull_meV_per_atom": 0, "band_gap_eV": 2.54, "magnetic_order": "none"}, "notes_on_the_results": {"notes": ["The gap with spin–orbit coupling is HSE06's, less the 0.04 eV that the coupling takes from the gap in r²SCAN on this structure."]}, "run_times": {"this_property": ["HSE06 single point with band energies (52 atoms, 12 k-points, bands at 4 k-points): 50 s on 32 vCPUs (AMD EPYC).", "r²SCAN+SOC single point with band energies (52 atoms, 12 k-points, with a search for the band edges over many further k-points): 47 s on 16 vCPUs (AMD EPYC).", "Together these used 39 vCPU-minutes.", "Of these, the runs added for a study of the band edges with spin–orbit coupling (methods run: r²SCAN+SOC) used 13 vCPU-minutes.", "A calculation may also rest on runs that weren't added for it."]}}